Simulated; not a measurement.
{"formula": "Sr2YTaO6", "space_group": "P2_1/c", "property": "relaxed structure and ground state", "method": {"name": "PBE0", "program": "dft", "in_general": "The crystal is relaxed with density functional theory in a plane-wave PAW code, using PBE0, a hybrid functional with a quarter of exact exchange, with spin. DFT starts from a learned potential's guess (PET-MAD or PET-OMat) where that lies near the starting structure, and from the starting structure too where the guess goes far. A few collinear magnetic orders are tried wherever a moment survives, and the relaxation keeps the starting symmetry unless such an order lowers it. All this is at 0 K, for perfectly ordered crystals, without zero-point energy, spin–orbit coupling, a Hubbard U or long-range dispersion forces. Here r²SCAN relaxes each crystal first and searches its magnetic orders. PBE0 then relaxes it again on a coarser k-mesh, and its energy is corrected to the usual mesh by the change that r²SCAN shows between the two. In HSE06, where we tested it, that leaves an error of about 2 meV per atom in an insulator, and up to 20 in a metal. Where both functionals give a crystal no moments and a gap of over 0.15 eV, and r²SCAN shows that the coarser mesh displaces its structure, that is corrected in the same way."}, "structure": {"cell": {"a": 5.796, "b": 5.878, "c": 10.055, "beta": 125.01}, "sites": [["Sr", "4e", 0.2579, 0.0361, 0.7495], ["Y", "2a", 0, 0, 0], ["Ta", "2d", 0.5, 0, 0.5], ["O", "4e", 0.185, 0.0245, 0.2656], ["O", "4e", 0.2674, 0.6972, 0.0407], ["O", "4e", 0.3503, 0.2262, 0.0449]], "relaxed_in": "PBE0", "starting_structure": "a measured one from the Crystallography Open Database", "before_relaxation": {"space_group": "P2_1/c", "cell": {"a": 5.812, "b": 5.859, "c": 10.075, "beta": 125.08}, "sites": [["Sr", "4e", 0.2557, 0.0295, 0.7497], ["Y", "2a", 0, 0, 0], ["Ta", "2d", 0.5, 0, 0.5], ["O", "4e", 0.1883, 0.0196, 0.2635], ["O", "4e", 0.2658, 0.6984, 0.0384], ["O", "4e", 0.3441, 0.2259, 0.041]]}}, "values": {"volume_Å3_per_atom": 14.03, "density_g_per_cm3": 6.4, "formation_energy_eV_per_atom": -3.31, "band_gap_eV": 6.28, "least_direct_gap_eV": 6.32, "magnetic_order": "none"}, "measured": ["Measured at 293 K: a = 5.812 Å, b = 5.859 Å, c = 10.075 Å and β = 125.08° (Howard et al., Acta Crystallographica B, 2005; COD 2100266). The relaxed volume is 0.1% smaller. In the measured cell, the relaxed fractional coordinates put every atom within 0.05 Å of its measured place."], "notes_on_the_results": {"notes": ["Relaxed Sr₂YTaO₆: space group P2_1/c, 20 atoms in the primitive cell, 14.03 Å³ per atom, 6.40 g/cm³", "Neighbours: Sr has 8 O at 2.51 to 2.92 Å [2 more O at 3.34 Å]. Y has 6 O (4 at 2.24 and 2 at 2.25 Å) [YO₆ octahedron]. Ta has 6 O (4 at 1.99 and 2 at 2.00 Å) [TaO₆ octahedron]. O1 has 1 Ta at 1.99 Å, 1 Y at 2.24 Å and 2 Sr at 2.51 and 2.64 Å. O2 has 1 Ta at 1.99 Å, 1 Y at 2.24 Å and 3 Sr (1 at 2.53, 1 at 2.80 and 1 at 2.91 Å). O3 has 1 Ta at 2.00 Å, 1 Y at 2.25 Å and 3 Sr (1 at 2.53, 1 at 2.78 and 1 at 2.92 Å). The shortest Sr–Y distance is 3.41 Å and Sr–Ta 3.42 Å.", "Formation energy: −3.310 eV per atom, from fcc Sr (space group Fm-3m), hcp Y (space group P6_3/mmc, ferromagnetic in the lowest state that our search found in PBE0, unlike the real metal), bcc Ta (space group Im-3m) and O₂ molecules.", "Magnetism: no moments.", "r²SCAN had relaxed the crystal to 14.09 Å³ per atom.", "Band gap (PBE0): 6.28 eV, indirect, from a point near k = (0.16, 0, 0) to Γ. At their nearest, the two edges' k-points lie 0.22 Å⁻¹ apart. The least direct gap is 6.32 eV, at Γ. On this structure r²SCAN's gap is 4.45 eV, and its least direct gap is 4.48 eV. Here k is in the reciprocal axes of the conventional cell."]}, "run_times": {"this_calculation": ["r²SCAN single point, 2 runs (20 atoms): 9 s (12 k-points) and 23 s (36 k-points, spin-polarised) on 4 vCPUs (Intel Xeon).", "r²SCAN single point, 2 runs (20 atoms, 150 k-points): 7 to 8 s each on 16 vCPUs (AMD EPYC).", "r²SCAN relaxation (20 atoms, 36 k-points, 4 steps): 6 s on 16 vCPUs (AMD EPYC).", "PBE0 relaxation (20 atoms, 12 k-points, 4 steps): 29 s on 16 vCPUs (Intel Xeon).", "r²SCAN single point with band energies, 2 runs (20 atoms, 36 k-points): 10 s (bands at 50 k-points) and 18 s (bands at 96 k-points) on 16 vCPUs.", "r²SCAN single point with band energies (20 atoms, 36 k-points, bands at 10 k-points): 15 s on 4 vCPUs (Intel Xeon).", "PBE0 single point with band energies (20 atoms, 24 k-points, bands at 4 k-points): 20 s on 16 vCPUs (AMD EPYC).", "Together these used 29 vCPU-minutes."]}}